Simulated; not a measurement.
{"formula": "Sr4YIn5", "space_group": "P4/mmm", "property": "Bader charges", "method": {"name": "r²SCAN, with Bader's analysis of the density", "program": "our DFT code", "known_error": "In our tests on over 100 crystals, our DFT code's and VASP's mean charges of an element differed by 0.01 e in the median, and by about 0.3 e at most, in perchlorates, where our DFT code's match a calculation with all the electrons."}, "notes": ["Sites are numbered by element in the order of the structure's list, and are given only where an element's atoms differ by 0.05 e or more.", "A Bader charge is not an oxidation state: in a salt it's usually smaller, and in an alloy it also counts how the atoms share the space.", "Our own script averages the atoms' charges, and gives any maximum of the density on a bond between two like atoms of a non-metal or metalloid to those atoms.", "Electrons between the atoms, as in an electride, count as an atom's unless the density has a maximum there."], "values": {"mean_charges_e": {"Sr": 1.28, "Y": 1.46, "In": -1.31}, "charges_of_unlike_sites_e": {"In1": -1.24, "In2": -1.34, "In3": -1.32}, "mean_basin_volumes_Å3": {"Sr": 21.7, "Y": 19.2, "In": 42.5}}, "structure": {"cell": {"a": 3.973, "c": 20.177}, "sites": [["Sr", "2g", 0, 0, 0.1907], ["Sr", "2g", 0, 0, 0.397], ["Y", "1a", 0, 0, 0], ["In", "1d", 0.5, 0.5, 0.5], ["In", "2h", 0.5, 0.5, 0.0833], ["In", "2h", 0.5, 0.5, 0.2946]], "relaxed_in": "r²SCAN", "starting_structure": "a calculated one from the Alexandria database"}, "ground_state": {"method": "r²SCAN", "program": "our DFT code", "energy_above_hull_meV_per_atom": 24, "magnetic_order": "none"}, "run_times": {"this_property": ["Our DFT code, r²SCAN single point with Bader charges (10 atoms, 324 k-points): 25 s on 4 vCPUs (AMD EPYC)."]}}